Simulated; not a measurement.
{"formula": "LaNi2Al", "space_group": "R-3m", "property": "optical response and colour of a metal", "method": {"name": "r²SCAN", "program": "dft", "known_error": "In our tests on 21 metals, its reflectance near 633 nm missed the measured one by 4 percentage points in the median, but by 19 to 28 in copper, TiN and AuAl₂, and in an earlier test by 38 in VN."}, "notes": ["The spectrum is that of independent particles, without local fields or spin–orbit coupling. The free electrons' damping isn't calculated, but taken as 0.1 eV. The transitions between bands are smeared by 0.1 eV, and their lifetimes, which would smooth peaks and dips, are left out.", "A reflectance is a flat surface's at normal incidence, and the colour is that of its mirror reflection in daylight. They and ε are means over polarisations. The film is free-standing and has that mean ε, and the sunlight is AM1.5G. The sphere is far smaller than the wavelength, and a value for a range is a mean over photon energy.", "r²SCAN misplaces the f levels of La, so the transitions from or to them are unreliable.", "The lowest plasmon is taken as the first energy at which ε₁ rises through zero with an ε₂ under 2, or under 5 if that zero is sharp. The strongest peak of energy loss can lie far higher. Over 8 eV ε₁ often grazes zero, so the plasmon can be many eV wide, and another zero could have counted. Its energy hasn't been tested against measurement."], "caution": "The crystal's structure or ground state is in some doubt; see the notes after the results.", "structure": {"cell": {"a": 4.188, "c": 14.568}, "sites": [["La", "3a", 0, 0, 0], ["Ni", "6c", 0, 0, 0.1948], ["Al", "3b", 0, 0, 0.5]], "relaxed_in": "r²SCAN", "starting_structure": "a calculated one from the Alexandria database"}, "values": {"unscreened_plasma_energy_of_free_electrons_eV": 4.77, "least_unscreened_plasma_energy_over_polarisations_eV": 3.7, "polarisation_of_plasmon_and_onset": "across c", "lowest_plasmon_eV": 12.84, "interband_onset_eV": null, "reflectance_percent": {"450 nm": 52, "550 nm": 56, "633 nm": 59, "650 nm": 60}, "permittivity_at_633_nm": {"ε1": -5.5, "ε2": 17}, "interband_ε2": {"0.5 eV": 39, "0.75 eV": 23, "1 eV": 25, "1.25 eV": 23, "1.5 eV": 23, "2 eV": 16, "3 eV": 11, "5 eV": 5.7}, "plasmonic_quality_−ε1/ε2_at_633_nm": 0.32, "colour_CIELAB": {"L*": 80, "a*": 1, "b*": 3, "C*": 4}, "sunlight_absorbed_by_an_opaque_piece_percent": 39, "daylight_through_a_10_nm_film_percent": 29, "width_of_hyperbolic_range_eV": 0.0, "absorption_of_a_small_sphere_in_water_um2_per_um3": {"400 to 700 nm": 20, "700 to 1350 nm": 5.3}, "mean_interband_ε2_from_800_to_2500_nm": 25}, "ground_state": {"method": "r²SCAN", "program": "dft", "energy_above_hull_meV_per_atom": 0, "magnetic_order": "none"}, "notes_on_the_results": {"notes": ["The free electrons' plasma energy is 4.77 eV (5.2 across c and 3.7 along c). The plasmon is given for light polarised across c, where the crystal conducts best. That polarisation's ε₁ first rises through zero at 6.94 eV, but with an ε₂ of 2.7 that is too damped to count as a plasmon. With such a loss a zero counts only if its width is under a fifth of its energy, and this one's width is 1.57 eV. The lowest zero that is sharp, or has little loss, is the plasmon at 12.84 eV.", "Up to 8 eV, the mean ε₂ of the transitions between bands has a local peak of 6.1 at 5.2 eV. For light polarised across c, the ε₂ of the transitions between bands is already over 1 at 0.3 eV, the lowest energy that is looked at, so no onset is given. A clear window, in which it stays under 1 just above the plasmon, is looked for only where the plasmon lies under 5 eV.", "At 633 nm, depending on the polarisation, it reflects 61% across c and 54% along c, a contrast of 6 points by the unrounded values.", "Between 0.5 and 5 eV, a small sphere of it in water absorbs with its most prominent peak at 4.56 eV, where its cross-section for each volume is 89 μm² per μm³ and ε is −1.8 + 4.6i. The sphere's plasmon needs ε₁ near −3.5 and a small ε₂.", "From 0.91 eV to 1.69 eV, ε₁ is negative for one polarisation and positive for another, and that is the widest of several such stretches. But to count as hyperbolic it has to be larger in size than ε₂ in both, and no such range is 0.05 eV wide. Within that stretch it comes nearest at 1.25 eV, where ε is −12 + 26i across c and 9.8 + 21i along c.", "The remaining notes are on the crystal's structure and ground state.", "Learned potentials relaxed some other structures of this formula and put them higher, and DFT didn't calculate them, so one may still be lower."]}, "run_times": {"this_property": ["r²SCAN single point with independent-particle optics (4 atoms, 972 k-points, 45 empty bands): 9.8 min on 4 vCPUs (AMD EPYC)."]}}